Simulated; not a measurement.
{"material": "amorphous B₄₈C₁₈H₁₈Si₁₆ at 1.914 g/cm³", "family": "covalent amorphous films", "design": {"base": "B", "second": "H", "second_percent": 18, "third": "Si", "third_percent": 16, "fourth": "C", "fourth_percent": 18, "packing": 81}, "nominal_atomic_percent": {"B": 48.0, "C": 18.0, "H": 18.0, "Si": 16.0}, "method": "One cell of this glass, which learned potentials quenched from the melt and DFT then relaxed. One cell's values scatter about the glass's. Springs hindered gas molecules from forming while it was hot, and where there is Si they also hinder any O from bonding to C or H. The density is an input. So fast a quench leaves far more dangling bonds than a real film has, and the composition may really crystallise or unmix. VASP then calculated the cells in r²SCAN+rVV10 at one k-point, without spin. A cell counts as relaxed if no force is over 0.15 eV/Å. A learned potential proposes how the ions follow a strain or a field, and directions in which it slides are pinned. That can leave one cell's modulus a fifth too high. The moduli are Voigt's averages, an upper bound. Neighbours are counted within 0.4 Å of the sum of their covalent radii but not across four-membered rings, and their means are over the atoms other than hydrogen. The mean bond length averages each kind of bond's median, and leaves out bonds to hydrogen. The formation energy is from the elements' crystals and molecules, whose runs had their own cutoff and k-meshes, with no correction. The electrons' responses are plain r²SCAN's. The spectrum is of independent electrons on a finer mesh, with the empty bands raised by HSE06's shift. The index is at 633 nm, from ε∞ in a finite field, with that spectrum's dispersion. A defect's absorption can pull a cell's index below √ε∞.", "check_against_measurements": {"summary": "Against measurements on deposited films, at their measured densities, this method's mean error, and its root-mean-square error in a change, were: Young's modulus 15% high and 31% (9 cases, and 4 with no value); index 31% high and 76% (10 cases, and 7 with no value); dielectric constant κ 4% low and 23% (13 cases, and 1 with no value). Over amorphous materials of all sorts, they were 1% high and 2% for 50 bond lengths, and 1% high and 13% for 53 coordination numbers. The index did no better than predicting no change. No formation energy or thermal conductivity was compared.", "properties": {"Young's modulus": {"bar": "missed, with an error in a change of 31%, against a bar of 22% and 143% for predicting no change", "least_change_taken_as_resolved": "37%"}, "dielectric constant κ": {"bar": "missed, with an error in a change of 23%, against a bar of 15% and 40% for predicting no change", "least_change_taken_as_resolved": "27%"}, "mean bond length": {"bar": "missed, with an error in a change of 2.7% among films, against a bar of 2% and 22% for predicting no change", "least_change_taken_as_resolved": "4%"}, "mean coordination number": {"bar": "missed, with an error in a change of 13% (15% among films), against a bar of 10% and 69% for predicting no change", "least_change_taken_as_resolved": "17%"}}, "failed": {"refractive index": "an error in a change of 76%, against a bar of 3.5% and 18% for predicting no change"}}, "atoms_in_the_cell": {"B": 54, "C": 20, "H": 20, "Si": 18}, "density_g_per_cm3": 1.914, "youngs_modulus_gpa": 122.16, "mean_coordination": 4.587, "mean_bond_length_angstrom": 1.829, "formation_energy_ev_per_atom": 0.252, "pressure_gpa": -4.266, "static_dielectric_constant": 11.711, "refractive_index": 3.002, "bulk_modulus_gpa": 68.036, "shear_modulus_gpa": 50.868, "electronic_dielectric_constant": 10.05, "hse06_gap_between_levels_at_gamma_ev": 0.849, "failures": [], "structure_from_the_learned_potential": {"cubic_cell_side_angstrom": 10.54, "positions_angstrom": {"B": [[3.39, 5.241, 9.907], [6.815, 2.768, 4.585], [4.203, 9.033, 1.899], [3.679, 8.353, 9.678], [7.284, 7.547, 7.907], [2.846, 5.307, 8.236], [4.24, 6.165, 8.738], [6.591, 3.161, 2.903], [9.153, 10.146, 5.712], [0.634, 3.662, 5.088], [0.045, 9.792, 0.495], [2.289, 3.991, 0.19], [9.892, 1.647, 4.621], [4.287, 4.49, 5.016], [9.605, 6.769, 9.164], [6.348, 9.408, 5.186], [4.985, 6.017, 4.424], [4.981, 3.202, 3.833], [7.762, 4.032, 3.871], [6.985, 4.853, 2.565], [5.631, 5.888, 2.843], [4.118, 5.032, 3.282], [5.57, 3.43, 5.622], [9.968, 9.98, 7.894], [2.755, 2.401, 7.404], [0.934, 6.616, 8.448], [4.867, 9.064, 5.872], [5.963, 0.043, 8.664], [5.751, 7.827, 10.208], [5.091, 9.402, 9.688], [1.119, 1.121, 9.176], [4.199, 6.839, 10.38], [8.844, 9.83, 1.304], [0.892, 0.663, 1.665], [4.008, 3.621, 10.407], [3.489, 9.873, 5.597], [4.913, 10.489, 4.82], [10.434, 9.893, 2.188], [7.025, 5.654, 4.22], [5.996, 0.292, 10.379], [1.687, 5.215, 9.507], [7.463, 0.428, 9.497], [5.779, 5.227, 5.755], [7.183, 4.222, 5.506], [3.167, 7.938, 0.818], [5.724, 9.277, 0.766], [7.429, 10.217, 0.592], [2.585, 8.64, 8.462], [3.116, 6.696, 7.24], [0.104, 4.932, 7.255], [5.344, 4.223, 2.23], [3.837, 9.656, 0.361], [0.537, 8.337, 1.535], [0.562, 4.484, 0.305]], "C": [[2.503, 1.051, 2.397], [9.784, 3.672, 10.516], [1.758, 7.338, 1.371], [3.009, 2.501, 10.109], [7.06, 7.123, 9.646], [2.024, 9.984, 5.66], [1.519, 4.137, 1.603], [7.328, 1.307, 4.872], [9.768, 9.112, 6.592], [2.291, 2.135, 8.885], [5.314, 3.784, 0.656], [10.005, 6.226, 7.803], [0.961, 0.46, 0.021], [8.746, 0.852, 5.047], [0.487, 2.479, 4.297], [6.362, 0.379, 4.987], [8.334, 7.695, 9.313], [0.894, 4.862, 5.859], [0.257, 0.741, 7.873], [1.834, 7.624, 7.591]], "H": [[10.533, 3.914, 7.862], [9.224, 4.069, 9.668], [8.06, 1.446, 9.321], [8.0, 4.214, 6.379], [9.123, 3.68, 0.844], [9.954, 7.547, 1.614], [5.311, 0.951, 7.997], [5.926, 2.894, 0.56], [5.307, 3.217, 8.458], [2.492, 9.817, 8.253], [4.263, 2.276, 3.673], [7.721, 5.204, 1.694], [9.994, 2.621, 10.31], [6.898, 2.255, 2.197], [7.099, 6.038, 9.794], [5.407, 1.204, 0.309], [5.898, 4.568, 0.166], [6.988, 8.596, 4.588], [10.062, 1.568, 7.814], [8.929, 3.935, 3.705]], "Si": [[6.24, 9.15, 7.352], [9.236, 8.483, 2.785], [5.784, 6.27, 7.52], [1.274, 2.454, 2.534], [2.719, 4.361, 6.422], [2.822, 0.855, 0.556], [5.157, 7.348, 1.603], [1.578, 0.987, 6.535], [0.592, 6.547, 0.016], [8.912, 9.438, 9.646], [4.21, 7.272, 5.672], [0.697, 6.34, 4.579], [3.599, 10.386, 3.246], [4.757, 2.511, 7.257], [2.121, 5.698, 2.569], [1.039, 8.449, 6.077], [8.776, 6.798, 4.434], [8.912, 7.392, 6.712]]}}, "structure_relaxed_by_dft": {"cubic_cell_side_angstrom": 10.54, "positions_angstrom": {"B": [[3.343, 5.24, 9.852], [6.816, 2.741, 4.543], [4.237, 9.054, 1.855], [3.574, 8.427, 9.645], [7.227, 7.54, 7.91], [2.814, 5.386, 8.17], [4.192, 6.233, 8.723], [6.577, 3.149, 2.873], [9.159, 10.15, 5.643], [0.636, 3.637, 5.086], [10.468, 9.913, 0.432], [2.244, 4.014, 0.125], [9.91, 1.669, 4.533], [4.29, 4.475, 5.04], [9.615, 6.781, 9.169], [6.412, 9.4, 5.247], [4.981, 6.037, 4.486], [4.981, 3.193, 3.831], [7.764, 4.013, 3.841], [6.971, 4.861, 2.571], [5.604, 5.885, 2.857], [4.112, 5.044, 3.31], [5.587, 3.4, 5.604], [9.944, 10.002, 7.858], [2.8, 2.342, 7.387], [0.956, 6.567, 8.422], [4.937, 9.143, 5.983], [5.999, 0.182, 8.757], [5.845, 7.821, 10.237], [5.101, 9.389, 9.674], [1.123, 1.111, 9.161], [4.211, 6.897, 10.307], [8.886, 9.755, 1.265], [0.945, 0.661, 1.733], [3.998, 3.677, 10.362], [3.465, 9.573, 5.395], [4.923, 10.438, 4.831], [10.512, 9.846, 2.129], [7.006, 5.628, 4.247], [5.989, 0.318, 10.476], [1.662, 5.255, 9.504], [7.474, 0.477, 9.621], [5.82, 5.176, 5.759], [7.204, 4.162, 5.496], [3.17, 7.944, 0.791], [5.774, 9.242, 0.787], [7.405, 10.199, 0.648], [2.516, 8.744, 8.437], [3.043, 6.892, 7.317], [0.11, 4.925, 7.287], [5.331, 4.221, 2.229], [3.797, 9.663, 0.317], [0.622, 8.303, 1.751], [0.504, 4.504, 0.312]], "C": [[2.539, 1.082, 2.381], [9.75, 3.642, 10.537], [1.778, 7.352, 1.385], [3.008, 2.509, 10.111], [7.113, 7.099, 9.654], [2.011, 9.892, 5.517], [1.535, 4.151, 1.571], [7.347, 1.28, 4.78], [9.71, 9.121, 6.55], [2.325, 2.123, 8.885], [5.296, 3.861, 0.632], [9.966, 6.204, 7.807], [0.939, 0.479, 0.007], [8.753, 0.855, 4.946], [0.495, 2.505, 4.225], [6.381, 0.31, 4.914], [8.357, 7.71, 9.317], [0.881, 4.826, 5.882], [0.311, 0.709, 7.843], [1.704, 7.738, 7.614]], "H": [[0.035, 3.916, 7.928], [9.18, 3.994, 9.671], [8.12, 1.472, 9.462], [8.01, 4.123, 6.385], [9.074, 3.662, 0.861], [10.051, 7.397, 1.813], [5.332, 1.011, 7.995], [5.982, 3.029, 0.473], [5.326, 3.283, 8.45], [2.582, 9.922, 8.079], [4.257, 2.269, 3.689], [7.688, 5.224, 1.684], [9.992, 2.587, 10.368], [6.891, 2.27, 2.133], [7.164, 6.014, 9.804], [5.418, 1.21, 0.475], [5.807, 4.734, 0.2], [7.172, 8.52, 4.955], [10.203, 1.595, 7.689], [8.926, 3.895, 3.646]], "Si": [[6.018, 9.132, 7.677], [9.236, 8.391, 2.75], [5.723, 6.29, 7.448], [1.296, 2.473, 2.497], [2.726, 4.28, 6.461], [2.795, 0.858, 0.546], [5.144, 7.333, 1.563], [1.737, 0.801, 6.598], [0.569, 6.538, 0.028], [8.875, 9.486, 9.577], [4.081, 7.38, 5.637], [0.646, 6.285, 4.577], [3.585, 10.367, 3.201], [4.803, 2.531, 7.267], [2.121, 5.68, 2.583], [0.971, 8.417, 5.998], [8.754, 6.757, 4.468], [8.868, 7.378, 6.725]]}}, "run_times": ["melt and quenches on learned NEPs in LAMMPS, and an anneal on PET-MAD-S 1.6, 6 runs (112 to 116 atoms): 5,929 to 6,456 s each on 4 vCPUs (AMD EPYC).", "r²SCAN+rVV10 relaxation in VASP, 6 runs (112 to 116 atoms): 610 to 1,330 s each on 16 vCPUs (AMD EPYC, Intel Xeon).", "r²SCAN response to a field in VASP, 3 runs (112 to 115 atoms): 837 to 1,378 s each on 16 vCPUs (AMD EPYC, Intel Xeon).", "r²SCAN+rVV10 force constants in VASP, 3 runs (112 to 115 atoms): 604 to 968 s each on 16 vCPUs (AMD EPYC).", "r²SCAN+rVV10 elastic constants in VASP, 5 runs (112 to 116 atoms): 807 to 1,616 s each on 16 vCPUs (AMD EPYC, Intel Xeon).", "HSE06 levels in VASP, 4 runs (112 to 115 atoms): 61 to 101 s each on 16 vCPUs (AMD EPYC, Intel Xeon).", "r²SCAN optical spectrum in VASP, 4 runs (112 to 115 atoms): 247 to 548 s each on 16 vCPUs (AMD EPYC, Intel Xeon).", "r²SCAN response to a field in VASP, with no result: 61 s on 16 vCPUs (AMD EPYC).", "r²SCAN+rVV10 elastic constants in VASP, with no result: 292 s on 16 vCPUs (Intel Xeon)."]}